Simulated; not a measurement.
{"formula": "Sr2Ca2IrO6", "space_group": "C2", "property": "band gap", "method": {"name": "HSE06, without phonons or spin–orbit coupling", "program": "The DFT code (and the DFT code for the ground state's spin–orbit coupling)", "known_error": "In our one test on a magnet of a 4d or 5d metal HSE06's gap was about 2 eV wider than the measured one, and in 44 magnetic insulators of 3d metals it missed by 0.7 eV on average."}, "notes": ["HSE06 with spin–orbit coupling isn't set up here for magnets.", "Spin–orbit coupling, which is left out, may change this gap.", "An atomic sphere holds only a third to three quarters of a 4d or 5d ion's spin.", "The remaining notes are on the crystal's structure and ground state.", "The ground state's two gaps alone don't show whether spin–orbit coupling has inverted the bands.", "The magnetic orders were compared without spin–orbit coupling, which is strong on Ir, and can change which is lowest.", "r²SCAN can choose the wrong magnetic order, or give one to a crystal that really has none."], "caution": "Some of these results are doubtful; see the notes after them.", "structure": {"cell": {"a": 9.468, "b": 9.608, "c": 6.675, "beta": 92.47}, "sites": [["Sr", "2a", 0, 0, 0], ["Sr", "2b", 0, 0.2333, 0.5], ["Sr", "4c", 0.1792, 0.5499, 0.6376], ["Ca", "2a", 0, 0.3652, 0], ["Ca", "2b", 0, 0.8668, 0.5], ["Ca", "4c", 0.1743, 0.6865, 0.1424], ["Ir", "4c", 0.2478, 0.8658, 0.7533], ["O", "4c", 0.0617, 0.7595, 0.8054], ["O", "4c", 0.0691, 0.4752, 0.2945], ["O", "4c", 0.1359, 0.0383, 0.6739], ["O", "4c", 0.1363, 0.1957, 0.1673], ["O", "4c", 0.2329, 0.8007, 0.4625], ["O", "4c", 0.238, 0.422, 0.9584]], "relaxed_in": "r²SCAN", "starting_structure": "a calculated one from the Materials Project"}, "values": {"band_gap_eV": 1.28, "gap_type": "direct", "valence_top_at": "Γ", "conduction_bottom_at": "Γ", "least_direct_gap_eV": 1.28, "band_gap_with_spin_orbit_eV": null, "sizes_of_the_largest_moments_within_atomic_spheres_μB": {"Ir": 0.51}}, "measured": ["Measured on Ca2Sr2IrO6 (K4CdCl6-derived rhombohedral, R-3): ordered moment 0.66 μB (single crystal, for Ir, single-crystal neutron diffraction refinement)."], "ground_state": {"method": "r²SCAN", "program": "The DFT code, and the DFT code for spin–orbit coupling, in r²SCAN's locally collinear form", "energy_above_hull_meV_per_atom": 21, "band_gap_eV": 0.05, "band_gap_with_spin_orbit_eV": 0.3, "magnetic_order": "ferromagnetic", "kind_of_order_is_decided_in_this_method": false}, "notes_on_the_results": {"notes": ["Both edges belong to the minority spin.", "HSE06 can hold up moments and open a false gap in a compound of a 4d or 5d metal that is really a metal, as many ruthenates and molybdates are.", "The remaining notes are on the crystal's structure and ground state.", "The magnetic order is undecided, since the lowest states are too close to rank with confidence.", "The gap depends on the order: in r²SCAN and on the same k-points, another state, with opposed spins and no net moment, has a gap of 0.27 eV.", "Spin–orbit coupling takes the ground state's largest spin moment from 0.47 to 0.12 μB.", "The two runs' gaps are 0.30 eV with the coupling and 0.07 eV without it. The gap with the coupling is given as it stands, so its difference from the ground state's own gap includes the change of PAW data. With the coupling, single spins ended up to 73° from their starting order and axis, so its changes include that.", "With spin–orbit coupling, Ir's spin density can point many ways within each atom, and r²SCAN has no unique form for that. The run with it takes the locally collinear form, which follows the spin's direction at each point. The gap and Ir's spin can depend strongly on that choice, and on the code. The projected form, which is the DFT code's default and takes only the spin along one axis, tends to give narrower gaps, and the multicollinear form wider ones. None is known to be the most accurate."]}, "run_times": {"this_property": ["HSE06 single point with band energies, 2 runs (22 atoms, 3×3×3 k-mesh, spin-polarised): 1.7 min (bands at 6 k-points) and 1.9 min (bands at 5 k-points) on 16 vCPUs (AMD EPYC)."]}}